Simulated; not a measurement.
{"formula": "CrBr2Cl", "space_group": "C2/m", "property": "band gap", "method": {"name": "HSE06, without phonons or spin–orbit coupling", "program": "dft", "known_error": "In our tests on 44 magnetic insulators of 3d metals, HSE06 missed the measured gap, mostly an edge of absorption, by 0.7 eV on average, and was usually too wide."}, "notes": ["The least direct gap is taken within one spin.", "HSE06's band edges were sought on its k-mesh, at points where the ground state's bands lie at or near their edges, and where its own levels pointed to a narrower gap. So a place that symmetry doesn't fix is usually taken from those bands, and is only rough.", "Excitations within a partly filled d shell can absorb light far below this gap.", "Coordinates of k are in the reciprocal axes of the conventional cell.", "The remaining notes are on the crystal's structure and ground state.", "r²SCAN+U+rVV10 can choose the wrong magnetic order, or give one to a crystal that really has none."], "caution": "The crystal's structure or ground state is in some doubt; see the notes after the results.", "structure": {"cell": {"a": 6.301, "b": 10.645, "c": 6.412, "beta": 108.33}, "sites": [["Cr", "4g", 0, 0.163, 0], ["Br", "8j", 0.2506, 0.1742, 0.7646], ["Cl", "4i", 0.2098, 0, 0.2208]], "relaxed_in": "r²SCAN+U+rVV10 (U = 1 eV on Cr)", "starting_structure": "a calculated one from the Open Quantum Materials Database"}, "values": {"band_gap_eV": 3.0, "gap_type": "indirect", "valence_top_at": "near k = (0.25, 1, −0.21)", "conduction_bottom_at": "near k = (0.1, 1, 0.39)", "least_direct_gap_eV": 3.05, "least_direct_gap_at": "near k = (0.33, 1, −0.33)", "sizes_of_the_largest_moments_within_atomic_spheres_μB": {"Cr": 2.82}}, "ground_state": {"method": "r²SCAN+U+rVV10", "program": "dft", "energy_above_hull_meV_per_atom": 5, "band_gap_eV": 2.02, "magnetic_order": "ferromagnetic", "kind_of_order_is_decided_in_this_method": false}, "notes_on_the_results": {"notes": ["Both edges belong to the majority spin.", "The remaining notes are on the crystal's structure and ground state.", "The magnetic order is undecided, since the lowest states are too close to rank with confidence.", "The gap depends on the order: in r²SCAN+U+rVV10 and on the same k-points, another state, with opposed spins and no net moment, has a gap that is 0.21 eV wider."]}, "run_times": {"this_property": ["HSE06 single point with band energies (8 atoms, 36 k-points, bands at 10 k-points, spin-polarised): 16 s on 16 vCPUs (AMD EPYC)."]}}